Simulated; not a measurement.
{"formula": "Ag4SbS4", "space_group": "Cmcm", "property": "plasma frequency and Fermi velocity", "method": {"name": "r²SCAN", "program": "The DFT code and BoltzTraP2 26.3.1", "known_error": "In our tests on 28 metals, its plasma frequencies missed the measured ones by 13% in the median and were mostly too high, most of all in the magnets Fe and FeSn, at 1.7 and 2.6 times the measured."}, "notes": ["BoltzTraP2 interpolated the bands from 244 irreducible k-points. The sums over the Fermi surface are at 300 K, without spin–orbit coupling. The plasma frequency is Drude's, unscreened. All electrons are taken to have one mean free path λ, which isn't calculated. Correlations that make electrons heavier are left out."], "caution": "Some of these results are doubtful; see the notes after them.", "structure": {"cell": {"a": 10.202, "b": 9.11, "c": 8.923}, "sites": [["Ag", "8e", 0.1828, 0, 0], ["Ag", "8g", 0.1442, 0.2654, 0.25], ["Sb", "4c", 0, 0.6949, 0.25], ["S", "8f", 0, 0.2077, 0.0152], ["S", "8g", 0.1966, 0.5379, 0.25]], "relaxed_in": "r²SCAN", "starting_structure": "a calculated one from the Alexandria database"}, "values": {"plasma_frequency_eV": 2.54, "rms_fermi_velocity_1e5_m_per_s": 5.87, "resistivity_times_mean_free_path_1e-16_ohm_m2": 44.7, "lowest_plasma_frequency_eV": 0.34, "highest_plasma_frequency_eV": 4.37, "resistivity_times_mean_free_path_along_best_axis_1e-16_ohm_m2": 15.1, "resistivity_times_mean_free_path_along_worst_axis_1e-16_ohm_m2": null}, "ground_state": {"method": "r²SCAN", "program": "dft", "energy_above_hull_meV_per_atom": 102, "magnetic_order": "none"}, "notes_on_the_results": {"notes": ["The plasma frequency is 4.37 eV along c, 0.39 along a and 0.34 along b, with a root mean square of 2.54. On their own k-mesh, these sums have 0.17 states per eV and atom at the Fermi level.", "The resistivity times λ is 15.1 × 10⁻¹⁶ Ω m² along c, 1900 along a and 2500 along b, with a harmonic mean of 44.7. A product of over 999 isn't given as a value, since it is only rough, and the k-mesh's noise can make it far too low.", "Its free electrons move almost only along one direction. Such a metal often opens a gap by a Peierls distortion, which needs a larger cell or less symmetry than the relaxation allows."]}, "run_times": {"this_property": ["r²SCAN single point with band energies, 5 runs (18 atoms, 108 k-points): from 21 s (bands at 42 k-points) to 99 s (bands at 320 k-points) on 16 vCPUs (Intel Xeon), summing to 4.6 min.", "BoltzTraP2, band interpolation and Boltzmann transport, 3 runs (18 atoms, 3 bands): from 1 s (42 irreducible k-points) to 2 s (244 irreducible k-points) on 4 vCPUs (AMD EPYC), summing to 5 s.", "Together these used 74 vCPU-minutes."]}}